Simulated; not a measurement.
{"formula": "Ga3AlN4", "space_group": "Pm", "property": "self-trapping of a carrier as a small polaron", "of": {"carrier": "hole"}, "method": {"name": "r²SCAN supercell at one k-point, searched from several distortions in PBEsol, with the carrier's self-interaction avoided by taking its energy from an orbital of the distorted, neutral cell and its forces from a run with a twentieth of it", "program": "VASP 6.6.1, with our DFT code for the permittivities", "known_error": "In 34 cases in oxides and halides, of which only three were free holes, it agreed with measurement on whether a carrier traps itself."}, "notes": ["Only a few of the crystal's bonds and sites were distorted, so a trap elsewhere isn't ruled out.", "The remaining notes are on the crystal's structure and ground state.", "The gap in r²SCAN is typically 20 to 30% too narrow, by our tests."], "structure": {"cell": {"a": 5.139, "b": 3.163, "c": 5.477, "beta": 90.04}, "sites": [["Ga", "1a", 0, 0, 0], ["Ga", "1a", 0.4994, 0, 0.6653], ["Ga", "1b", 0.0001, 0.5, 0.4964], ["Al", "1b", 0.4987, 0.5, 0.1642], ["N", "1a", 0.3819, 0, 0.0055], ["N", "1a", 0.879, 0, 0.6653], ["N", "1b", 0.3798, 0.5, 0.4909], ["N", "1b", 0.8675, 0.5, 0.1642]], "relaxed_in": "r²SCAN", "starting_structure": "a calculated one from the Materials Project"}, "values": {"trapping_energy_eV": 0.0}, "ground_state": {"method": "r²SCAN", "program": "our DFT code", "energy_above_hull_meV_per_atom": 4, "magnetic_order": "none"}, "notes_on_the_results": {"notes": ["The supercell has 64 atoms, and its images lie 9.8 Å apart. In that cell, at one mean-value k-point, away from Γ, VASP relaxed four starting distortions with PBEsol, in which none bound the hole, and then the likeliest of them with r²SCAN. In r²SCAN, at that k-point, the undistorted cell's highest filled orbital is 77% on N and 23% on Ga, counting only what lies within spheres about the atoms.", "No self-trapped hole was found. From the likeliest starting structure it spread too far to count as localised in both functionals, even when the forces that it exerts on the atoms were artificially increased. So the trapping energy is given as 0. A large polaron, wider than the cell, isn't ruled out.", "A starting distortion around a single atom was calculated for N and Ga, and for no other element. A lower state may have been missed, since the starting structures covered two of the four sites of N and two of the three sites of Ga.", "The remaining notes are on the crystal's structure and ground state.", "An estimate puts this formula's other structure higher. It rests on a stored DFT result in our DFT code's r²SCAN."]}, "run_times": {"this_property": ["Our DFT code, r²SCAN single point (8 atoms, 90 k-points): 5 s on 4 vCPUs (AMD EPYC 9R45).", "Our DFT code, r²SCAN DFPT Γ-point phonons, permittivity and Born charges with their ground state (8 atoms, 168 k-points, further k-points of its own for the field's response): 50 s on 4 vCPUs (Intel Xeon Platinum 8488C).", "pydefect, finite-size charge corrections, 2 runs: 2 s each on 4 vCPUs (Intel Xeon)."]}}